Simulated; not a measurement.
{"formula": "AlVAsO6", "space_group": "P4_2nm", "property": "lattice thermal conductivity", "of": {"temperature_K": 600}, "method": {"name": "the phonons' Boltzmann equation with three-phonon, four-phonon and isotope scattering but none by spins, and wave-like tunnelling between branches, on forces from r²SCAN+U", "program": "The DFT code, phono3py 4.13 and FourPhonon 1.3, with our own scripts for the force constants", "known_error": "In our test of r²SCAN near 300 K on 44 crystals that are bonded in three dimensions, it lay typically 13% above single crystals' measured values and 50% above polycrystals', and one in ten was off by a factor of 2. None of those was a metal or a magnet, or held hydrogen."}, "notes": ["The conductivity is a mean over directions, for the perfect lattice as it is at 0 K, whether or not that survives to this temperature.", "The force constants were fitted to the forces in 78 randomly displaced supercells, with Born charges found by perturbation theory with PBEsol+U, on the crystal as relaxed in that, with a U of 2.4 eV on V.", "The forces are those of the antiferromagnetic state that was calculated, at 0 K. Heat that the spins carry is left out, and so is their scattering of phonons. That scattering would lower the lattice's part, above all where the spins are disordered. In our test at 300 K, MnF₂, MnO and MnTe, and NiO and Fe₂O₃ with a U, came out at 0.7 to 1.4 times their measured conductivities, but Cr₂O₃ at 3.4 times.", "The strongest bonds set the cubic forces' share, which says little of a loosely held atom.", "The carriers' medians are weighted by the heat that each mode carries, and that of the free path needn't be the product of the other two. These medians follow whichever modes still carry the heat, so more scattering can raise them.", "Branches are counted from the lowest at each wavevector.", "The phonons' mesh has 405 wavevectors, and a listed mode's share of the heat is that of all its equivalent wavevectors together. The modes nearest Γ also stand for the longer waves that the mesh misses, so their shares, and those of the lowest frequencies, depend on the mesh.", "Tunnelling between branches is in the conductivity, and is left out of the shares of the heat and of the medians.", "The crystal is taken as perfectly ordered, and any mixing of its elements on one kind of site, as in a solid solution, would usually lower the conductivity, and greatly if their masses differ widely.", "An element's sites are numbered in the order in which the structure lists them.", "The heat capacity and the diffusivity too are the vibrations' alone.", "Wavevectors q are in the reciprocal axes of the conventional cell.", "The remaining notes are on the crystal's structure and ground state.", "r²SCAN+U can choose the wrong magnetic order, or give one to a crystal that really has none.", "A U can give moments to a compound with one d electron that really has none, as it does the metal SrVO₃, and VO₂, whose ions really pair."], "structure": {"cell": {"a": 4.384, "c": 8.632}, "sites": [["Al", "2a", 0, 0, 0], ["V", "2a", 0, 0, 0.3319], ["As", "2a", 0, 0, 0.665], ["O", "4c", 0.1916, 0.1916, 0.8274], ["O", "4c", 0.1938, 0.1938, 0.5048], ["O", "4c", 0.2029, 0.2029, 0.1622]], "relaxed_in": "r²SCAN+U (U = 1 eV on V)", "starting_structure": "a calculated one from the Alexandria database"}, "values": {"conductivity_W_per_m_K": 10, "conductivity_by_axis_W_per_m_K": {"a": 9.6, "b": 9.6, "c": 11}, "isotopically_pure_conductivity_W_per_m_K": 10, "conductivity_in_100_nm_grains_W_per_m_K": 7.5, "conductivity_by_axis_within_one_100_nm_grain_W_per_m_K": {"a": 7.2, "b": 7.2, "c": 8.0}, "frequency_below_which_heat_is_carried_in_100_nm_grains_cm-1": {"50%": 142, "90%": 376}, "percent_of_heat_by_the_lowest_three_branches_in_100_nm_grains": 58, "lattice_thermal_diffusivity_mm2_per_s": 2.5, "isochoric_heat_capacity_MJ_per_m3_K": 4.01, "heat_carriers": {"median_free_path_nm": 24, "median_speed_km_per_s": 5.0, "median_lifetime_ps": 3.8, "percent_of_heat_capacity_that_carries_half_the_heat": 0.73}, "frequency_below_which_heat_is_carried_cm-1": {"50%": 114, "90%": 336}, "percent_of_heat_by_frequency_cm-1": {"0 to 50": 12, "50 to 100": 29, "100 to 150": 23, "150 to 200": 12, "200 to 250": 7, "250 to 300": 3, "300 to 350": 3, "350 to 400": 4, "400 to 450": 2, "over 450": 3}, "percent_of_heat_by_branch": {"1": 31, "2": 17, "3": 21, "4": 4, "5": 7, "6": 2, "7 to 54": 18}, "modes_that_carry_the_most_heat": [{"branch": 3, "at": "q = (1/9, 0, 1/5)", "equivalent_wavevectors": 8, "frequency_cm-1": 110, "speed_km_per_s": 9.4, "lifetime_ps": 6.7, "percent_of_heat": 5.1}, {"branch": 3, "at": "q = (0, 0, 1/5)", "equivalent_wavevectors": 2, "frequency_cm-1": 80, "speed_km_per_s": 10, "lifetime_ps": 18, "percent_of_heat": 4.4}, {"branch": 1, "at": "q = (1/9, 0, 0)", "equivalent_wavevectors": 4, "frequency_cm-1": 49, "speed_km_per_s": 5.6, "lifetime_ps": 27, "percent_of_heat": 4.3}, {"branch": 3, "at": "q = (1/9, 0, 0)", "equivalent_wavevectors": 4, "frequency_cm-1": 71, "speed_km_per_s": 8.3, "lifetime_ps": 12, "percent_of_heat": 4.0}, {"branch": 1, "at": "q = (1/9, 1/9, 0)", "equivalent_wavevectors": 4, "frequency_cm-1": 48, "speed_km_per_s": 3.9, "lifetime_ps": 58, "percent_of_heat": 3.9}, {"branch": 1, "at": "q = (1/9, 1/9, 1/5)", "equivalent_wavevectors": 8, "frequency_cm-1": 65, "speed_km_per_s": 4.6, "lifetime_ps": 18, "percent_of_heat": 2.9}, {"branch": 1, "at": "q = (1/9, 0, 1/5)", "equivalent_wavevectors": 8, "frequency_cm-1": 58, "speed_km_per_s": 5.0, "lifetime_ps": 13, "percent_of_heat": 2.8}, {"branch": 1, "at": "q = (2/9, 1/9, 0)", "equivalent_wavevectors": 8, "frequency_cm-1": 92, "speed_km_per_s": 6.8, "lifetime_ps": 7.2, "percent_of_heat": 2.2}], "heat_capacity_weighted_anharmonic_linewidth_percent_of_frequency": 2.4, "cubic_forces_at_classical_thermal_displacements_percent_of_harmonic": 16, "four_phonon_percent_of_heat_carrying_phonons_scattering": 5, "tunnelling_percent_of_conductivity": 10}, "ground_state": {"method": "r²SCAN+U", "program": "dft", "energy_above_hull_meV_per_atom": 0, "magnetic_order": "antiferromagnetic"}, "notes_on_the_results": {"notes": ["The conductivity would be 5% higher without four-phonon scattering, and unchanged in the relaxation-time approximation.", "Our own correction for the longest sound waves, which phono3py's mesh samples poorly, gives 14% of the conductivity.", "The grains' walls are taken to scatter every phonon. The conductivity in grains includes 1.00 W/(m K) of tunnelling, which was calculated again with the walls' scattering added to the modes' widths. The values by axis within one grain include tunnelling.", "Tunnelling isn't calculated again for the mean values without four-phonon scattering and with one isotope of each element, but is held at 0.99 W/(m K).", "By the fitted force constants, the lowest optical mode at Γ is 157 cm⁻¹, moving the atoms mostly perpendicular to c, with 52% of its kinetic energy on As and 39% on V; and the lowest mode of the waves that double the cell, at Z, is 102 cm⁻¹, moving the atoms mostly perpendicular to c, with 37% of its kinetic energy on As, 29% on O (10% on O2) and 24% on V. A mode can be low because its atoms are heavy, so these shares needn't show which atom is held most loosely.", "A separate calculation of its harmonic spectrum, by frozen waves, found no imaginary mode at its own wavevectors."]}, "run_times": {"this_property": ["Drawing of randomly displaced supercells: 2 s on 4 vCPUs (AMD EPYC).", "r²SCAN+U single point, 82 runs (spin-polarised): from 19 s (54 atoms, 12 k-points) to 1.8 min (90 atoms, 3×3×3 k-mesh) on 16 vCPUs (AMD EPYC), summing to 45 min.", "PBEsol+U single point, 5 runs (18 atoms, spin-polarised): from 9 s (36 k-points, light settings) to 34 s (216 k-points) on 4 vCPUs (AMD EPYC), summing to 79 s.", "PBEsol+U search for the lowest filling of the orbitals, 2 runs (18 atoms, 18 k-points, spin-polarised, light settings): 10 to 17 s each on 4 vCPUs (AMD EPYC).", "PBEsol+U relaxation (18 atoms, 64 k-points, spin-polarised, 5 steps): 11 s on 16 vCPUs (AMD EPYC).", "PBEsol+U single point with band energies, 3 runs (18 atoms, 216 k-points, spin-polarised): from 14 s (bands at 26 k-points) to 20 s (bands at 88 k-points) on 16 vCPUs (AMD EPYC), summing to 50 s.", "PBEsol+U DFPT permittivity and Born charges with their ground state (18 atoms, 100 k-points, further k-points of its own for the field's response, spin-polarised): 59 s on 16 vCPUs (AMD EPYC).", "phono3py and FourPhonon, phonon Boltzmann transport with three-phonon scattering and randomly sampled four-phonon processes, after a fit of force constants to given forces (18 atoms, 405 three-phonon q-points): 2.5 min on 16 vCPUs (Intel Xeon).", "Together these used 13 vCPU-hours."]}}